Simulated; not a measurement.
{"formula": "C15H14Cl2FNO3", "space_group": "P-1", "property": "refractive index and optical absorption", "method": {"name": "r²SCAN+rVV10 by independent particles, moved to HSE06's gap, without excitons, local fields, phonons or spin–orbit coupling", "program": "dft", "known_error": "In our tests on three crystals of molecules or rare-gas atoms the refractive index was 6 to 9% too high, partly because their relaxed cells are denser than the measured ones."}, "notes": ["Local fields, which are strong in a molecule or a molecular ion, would lower the index most along its bonds, and can halve the birefringence, though they hardly changed a carbonate's.", "The onsets rest on HSE06's gap, which is too narrow in such crystals, and leave out excitons, which lower a real edge and so take back much of that error, or reverse it. In our two tests, that gap lay 0.3 and 0.4 eV above the measured edge of absorption.", "Coordinates of k are in the reciprocal axes of the conventional cell.", "The remaining notes are on the crystal's structure and ground state.", "In a crystal of molecules, the gap in r²SCAN+rVV10 was typically 35 to 45% narrower than by G₀W₀ in our tests."], "values": {"refractive_index_at_long_wavelengths": 1.72, "electronic_permittivity": 2.96, "refractive_index_at_589_nm": 1.76, "refractive_index_at_589_nm_by_polarisation": {"at 39° from c": 1.64, "at 34° from a": 1.71, "at 24° from b": 1.92}, "birefringence_at_long_wavelengths": 0.242, "birefringence_at_589_nm": 0.281, "abbe_number": 23, "onset_of_direct_absorption_at_1_per_μm_eV": 4.33, "onset_above_band_gap_eV": 0.05, "onset_of_direct_absorption_at_10_per_μm_eV": 4.33, "direct_absorption_at_589_nm_per_μm": 0, "efficiency_of_an_ideal_solar_cell_0.5_μm_thick_by_direct_absorption_percent": 0.0}, "structure": {"cell": {"a": 8.572, "b": 9.806, "c": 9.722, "alpha": 112.24, "beta": 97.8, "gamma": 95.61}, "sites": [["C", "2i", 0.0503, 0.0868, 0.2003], ["C", "2i", 0.0794, 0.4584, 0.7784], ["C", "2i", 0.1095, 0.6124, 0.8409], ["C", "2i", 0.1182, 0.3766, 0.6394], ["C", "2i", 0.1224, 0.9603, 0.8488], ["C", "2i", 0.1848, 0.4511, 0.5599], ["C", "2i", 0.1771, 0.6889, 0.763], ["C", "2i", 0.183, 0.1131, 0.9046], ["C", "2i", 0.2137, 0.6062, 0.6231], ["C", "2i", 0.23, 0.8552, 0.8386], ["C", "2i", 0.2999, 0.018, 0.2583], ["C", "2i", 0.2965, 0.4421, 0.1081], ["C", "2i", 0.3651, 0.8781, 0.248], ["C", "2i", 0.3881, 0.3322, 0.0133], ["C", "2i", 0.4534, 0.4191, 0.1784], ["H", "2i", 0.0791, 0.6727, 0.9499], ["H", "2i", 0.1006, 0.1893, 0.9019], ["H", "2i", 0.1921, 0.3976, 0.1381], ["H", "2i", 0.2123, 0.3884, 0.4502], ["H", "2i", 0.2889, 0.5432, 0.0889], ["H", "2i", 0.3054, 0.824, 0.3107], ["H", "2i", 0.3224, 0.1019, 0.3743], ["H", "2i", 0.3482, 0.7994, 0.1302], ["H", "2i", 0.3502, 0.0681, 0.188], ["H", "2i", 0.4135, 0.1068, 0.9682], ["H", "2i", 0.447, 0.3614, 0.9338], ["H", "2i", 0.4482, 0.358, 0.2503], ["H", "2i", 0.4423, 0.4963, 0.7905], ["H", "2i", 0.4929, 0.9059, 0.2948], ["O", "2i", 0.1209, 0.2121, 0.2314], ["O", "2i", 0.1287, 0.976, 0.2066], ["O", "2i", 0.3757, 0.8955, 0.8884], ["N", "2i", 0.3327, 0.1751, 0.9611], ["Cl", "2i", 0.0855, 0.1842, 0.5709], ["Cl", "2i", 0.3012, 0.6965, 0.5228], ["F", "2i", 0.0098, 0.3856, 0.8522]], "relaxed_in": "r²SCAN+rVV10", "starting_structure": "a measured one from the Crystallography Open Database"}, "ground_state": {"method": "r²SCAN+rVV10", "program": "dft", "energy_above_hull_meV_per_atom": 298, "magnetic_order": "none"}, "notes_on_the_results": {"notes": ["Every transition is moved up by 0.85 eV, which makes the least direct gap 4.33 eV, as in HSE06. The band gap in HSE06 is 4.28 eV, and without phonons nothing is absorbed between the two.", "The transition across r²SCAN+rVV10's least direct gap, at a point near k = (0.33, −0.58, 0.17), is weak: its Kane energy 2|p|²/m is 0.67 eV, as a mean over polarisations. The first transition at that point whose mean Kane energy is 1 eV or more lies 0.93 eV higher. But absorption is strong just above that gap, so the transition across the least direct gap doesn't describe the edge.", "Some polarisation reaches 1 per μm at 4.33 eV, and at 4.89 eV all of them do, a spread of 0.56 eV. The first polarisation lies nearly perpendicular to the ac plane and the last at 30° from a, 88° apart. In between, the strongest absorption falls back to 0.40 per μm, at 4.76 eV.", "Up to 11 eV, the mean ε₂, smoothed by 0.1 eV, has peaks of 2.7 at 4.4 eV, 3.4 at 5.9 eV, 0.99 at 7.4 eV and 1.1 at 7.8 eV.", "The remaining notes are on the crystal's structure and ground state.", "Its volume ends 5% smaller than in the measured structure from which it began. The calculation leaves out thermal and zero-point expansion."]}, "run_times": {"this_property": ["HSE06 single point with band energies (72 atoms, 8 k-points, bands at 5 k-points): 20 s on 32 vCPUs (AMD EPYC).", "r²SCAN+rVV10 single point with independent-particle optics (72 atoms, 36 k-points, 295 bands, k·p interpolation between the k-points): 76 s on 16 vCPUs (Intel Xeon).", "r²SCAN+rVV10 single point with independent-particle optics (72 atoms, 36 k-points, 1 k-point for the optics, 102 empty bands): 31 s on 16 vCPUs (AMD EPYC).", "Together these used 39 vCPU-minutes."]}}